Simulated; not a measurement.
{"formula": "Ba3InB9O18", "space_group": "P6_3/m", "property": "relaxed structure and formation energy", "method": {"name": "r²SCAN", "program": "dft", "known_error": "On oxides and halides in our tests, it missed measured formation enthalpies by 0.07 eV per atom and volumes by 1% on average. Its competing phases and elements may have used one too. Put on one zero, their energies agreed within 0.13 meV per atom in nine of ten, but about one magnetic run in fifty ended in another state."}, "notes": ["The hull is built from a list of measured and predicted phases of these elements, in the same method. Most of those were relaxed by a learned potential and then loosely by DFT, which in a few left the potential's cell as it was.", "A label such as Ba1 counts that element's sites, in the structure's order.", "Our list of phases has no other structure of this formula, so none was compared.", "The gap in r²SCAN is typically 20 to 30% too narrow, by our tests."], "caution": "Some of these results are doubtful; see the notes after them.", "values": {"formation_energy_eV_per_atom": -2.762, "energy_above_hull_meV_per_atom": 4, "cohesive_energy_eV_per_atom": 6.48, "band_gap_eV": 5.66, "gap_is_direct": false, "least_direct_gap_eV": 6.0, "density_g_per_cm3": 4.12, "volume_Å3_per_atom": 11.86, "magnetic_order": "none", "dimensions_of_bonding": 3, "is_polar": false, "nearest_neighbours_Å": {"B–O": 1.32, "In–O": 2.17, "Ba–O": 2.7}, "neighbours": {"Ba1": "12 O (3 at 2.73, 3 at 2.87 and 6 at 3.30 Å) [distorted BaO₁₂ anticuboctahedron]", "Ba2": "9 O (3 at 2.70, 3 at 2.92 and 3 at 2.96 Å) [3 more O at 3.67 Å]", "In": "6 O at 2.17 Å [InO₆ octahedron]", "B1 and B2": "3 O at 1.32 to 1.41 Å", "O1": "1 B at 1.32 Å and 3 Ba (2 at 2.70 and 1 at 2.73 Å)", "O2 and O4": "2 B at 1.40 to 1.41 Å (124° apart) and 1 Ba at 2.87 to 2.96 Å", "O3": "1 B at 1.33 Å, 1 In at 2.17 Å (B–O–In 122°) and 2 Ba at 2.92 and 3.30 Å"}, "shortest_distances_of_other_pairs_Å": {"Ba–B": 3.21}, "lowest_mixture_of_other_formulas": [{"formula": "BaB2O4", "space_group": "P2_1/c", "share_of_atoms": 0.452, "formation_energy_eV_per_atom": -2.903, "structure_is_from": "our own calculations"}, {"formula": "BaB4O7", "space_group": "Pnma", "share_of_atoms": 0.387, "formation_energy_eV_per_atom": -2.807, "structure_is_from": "the Materials Project"}, {"formula": "InBO3", "space_group": "R-3c", "share_of_atoms": 0.161, "formation_energy_eV_per_atom": -2.287, "structure_is_from": "the Materials Project"}], "energy_above_that_mixture_meV_per_atom": 4}, "structure": {"cell": {"a": 7.169, "c": 16.518}, "sites": [["Ba", "2a", 0, 0, 0.25], ["Ba", "4f", "1/3", "2/3", 0.1276], ["In", "2b", 0, 0, 0], ["B", "6h", 0.4945, 0.1153, 0.25], ["B", "12i", 0.1672, 0.446, 0.5788], ["O", "6h", 0.0839, 0.4155, 0.25], ["O", "6h", 0.4567, 0.2899, 0.25], ["O", "12i", 0.0067, 0.2438, 0.5796], ["O", "12i", 0.1208, 0.6147, 0.5783]], "relaxed_in": "r²SCAN", "before_relaxation": {"source": "a calculated one from the Materials Project", "space_group": "P6_3/m", "cell": {"a": 7.233, "c": 17.148}, "sites": [["Ba", "2a", 0, 0, 0.25], ["Ba", "4f", "1/3", "2/3", 0.13], ["In", "2b", 0, 0, 0], ["B", "6h", 0.4946, 0.1162, 0.25], ["B", "12i", 0.1674, 0.4467, 0.5782], ["O", "6h", 0.0825, 0.4137, 0.25], ["O", "6h", 0.4569, 0.2905, 0.25], ["O", "12i", 0.0059, 0.2452, 0.5778], ["O", "12i", 0.121, 0.6153, 0.5787]]}}, "notes_on_the_results": {"notes": ["A learned potential took the relaxation's first steps, and DFT finished it. Its relaxation looked for no distortion of lower symmetry, except any that an order of spins or orbitals brings. A separate calculation of its harmonic phonons, in the same method, gave an imaginary mode. That may mean that the crystal would distort at 0 K. These values are for the structure as given.", "Through its 12 O, Ba1 shares faces with 2 In, edges with 6 Ba and 3 B, and corners with 9 B. Through its 9 O, Ba2 shares a face with 1 Ba, edges with 3 Ba and 3 B, and corners with 3 In and 6 B. Through its 6 O, In shares faces with 2 Ba, and corners with 6 Ba and 6 B. Through its 3 O, B1 shares an edge with 1 Ba, and corners with 3 Ba and 2 B (B–O–B 124°). Through its 3 O, B2 shares an edge with 1 Ba, and corners with 2 Ba, 1 In and 2 B (B–O–B 124°).", "The formation energy is relative to bcc Ba, tetragonal In, α-rhombohedral B and O₂ molecules.", "The BaB₂O₄ in the mixture lies 8 meV per atom below a measured form, which is in space group R3c (COD 2015570).", "The relaxed crystal is itself among the listed phases, one from the Materials Project, and the Materials Project or the COD lists a sample in its space group.", "No moments survive from a start with parallel spins.", "The band gap is indirect, from H to Γ. The least direct gap lies at a point near k = (0.06, 0, 0). Here k is in the reciprocal axes of the conventional cell."]}, "run_times": {"relaxation_and_ground_state": ["The learned potential PET-MAD, first guess at the structure, which DFT may not use (62 atoms): 18 s on 4 vCPUs (AMD EPYC).", "r²SCAN single point, 2 runs (62 atoms): 20 s (81 k-points) and 32 s (32 k-points, spin-polarised) on 16 vCPUs (AMD EPYC).", "r²SCAN relaxation (62 atoms, 32 k-points, 5 steps): 24 s on 16 vCPUs (AMD EPYC).", "r²SCAN single point with band energies, 2 runs (62 atoms, 32 k-points): 19 s (bands at 18 k-points) and 37 s (bands at 31 k-points) on 16 vCPUs (AMD EPYC).", "Together these used 36 vCPU-minutes."]}}